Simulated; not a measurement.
{"formula": "Li2ZnSnSe4", "space_group": "Pc", "property": "relaxed structure and ground state", "method": {"name": "PBE+D3", "program": "dft", "in_general": "The crystal is relaxed with density functional theory in a plane-wave PAW code, using PBE+D3, with spin. That is PBE, a GGA functional, with the D3(BJ) correction for dispersion forces. DFT starts from a learned potential's guess (PET-MAD or PET-OMat) where that lies near the starting structure, and from the starting structure too where the guess goes far. A few collinear magnetic orders are tried wherever a moment survives, and the relaxation keeps the starting symmetry unless such an order lowers it. All this is at 0 K, for perfectly ordered crystals, without zero-point energy, spin–orbit coupling or a Hubbard U."}, "values": {"volume_Å3_per_atom": 24.09, "density_g_per_cm3": 4.43, "formation_energy_eV_per_atom": -0.795, "band_gap_eV": 1.61, "least_direct_gap_eV": 1.61, "magnetic_order": "none"}, "structure": {"cell": {"a": 6.674, "b": 7.009, "c": 10.596, "beta": 128.95}, "sites": [["Li", "2a", 0, 0.1591, 0], ["Li", "2a", 0.253, 0.3351, 0.7562], ["Zn", "2a", 0.7465, 0.3267, 0.2511], ["Sn", "2a", 0.4984, 0.1708, 0.5026], ["Se", "2a", 0.1149, 0.1794, 0.5023], ["Se", "2a", 0.3736, 0.3321, 0.2466], ["Se", "2a", 0.6291, 0.172, 0.0051], ["Se", "2a", 0.8775, 0.3429, 0.7557]], "relaxed_in": "PBE+D3", "starting_structure": "a measured one from the Crystallography Open Database", "before_relaxation": {"space_group": "Pc", "cell": {"a": 6.685, "b": 7.03, "c": 10.671, "beta": 128.74}, "sites": [["Li", "2a", 0, 0.159, 0], ["Li", "2a", 0.262, 0.3307, 0.766], ["Zn", "2a", 0.7396, 0.3249, 0.248], ["Sn", "2a", 0.4905, 0.1733, 0.4991], ["Se", "2a", 0.1115, 0.1819, 0.4969], ["Se", "2a", 0.3713, 0.329, 0.2493], ["Se", "2a", 0.6181, 0.165, 0.0036], ["Se", "2a", 0.8616, 0.343, 0.7473]]}}, "measured": ["Measured at an unlisted temperature: a = 6.685 Å, b = 7.030 Å, c = 10.671 Å and β = 128.74° (Zhang et al., Dalton Transactions, 2015; COD 7035178). The relaxed volume is 1.4% smaller. In the measured cell, the relaxed fractional coordinates put every atom within 0.10 Å of its measured place."], "notes_on_the_results": {"notes": ["Relaxed Li₂ZnSnSe₄: space group Pc, 16 atoms in the primitive cell, 24.09 Å³ per atom, 4.43 g/cm³", "Neighbours: Li1 and Li2 have 4 Se at 2.48 to 2.52 Å [LiSe₄ tetrahedron, angles 106 to 113°]. Zn has 4 Se (1 at 2.44, 1 at 2.45 and 2 at 2.46 Å) [ZnSe₄ tetrahedron, angles 106 to 114°]. Sn has 4 Se (3 at 2.55 and 1 at 2.56 Å) [SnSe₄ tetrahedron]. Se1, Se2, Se3 and Se4 have 1 Zn at 2.44 to 2.46 Å, 2 Li at 2.48 to 2.52 Å and 1 Sn at 2.55 to 2.56 Å. The shortest Li–Zn distance is 3.98 Å.", "Formation energy: −0.795 eV per atom, from bcc Li (space group Im-3m), hcp Zn (space group P6_3/mmc), white Sn (space group I4_1/amd; PBE+D3 puts this form 49 meV per atom lower than grey Sn) and trigonal Se (space group P3_121).", "Magnetism: no moments survive from a start with parallel spins.", "Band gap (PBE+D3): 1.61 eV, direct, at Γ."]}, "run_times": {"this_calculation": ["PBE+D3 single point, 2 runs (16 atoms): 20 s (36 k-points, spin-polarised) and 57 s (96 k-points) on 4 vCPUs.", "PBE+D3 relaxation (16 atoms, 36 k-points, 5 steps): 16 s on 16 vCPUs (AMD EPYC).", "PBE+D3 single point with band energies (16 atoms, 36 k-points, bands at 84 k-points): 11 s on 16 vCPUs (AMD EPYC).", "PBE+D3 single point with band energies, 3 runs (16 atoms, 36 k-points): from 29 s (bands at 5 k-points) to 35 s (bands at 10 k-points) on 4 vCPUs (Intel Xeon), summing to 95 s.", "s-dftd3, D3 dispersion energies at several volumes (16 atoms): 2 s on 4 vCPUs (AMD EPYC).", "Together these used 19 vCPU-minutes."]}}